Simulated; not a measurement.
{"formula": "Mg2NF", "space_group": "I4_1/amd", "property": "refractive index and optical absorption", "method": {"name": "r²SCAN by independent particles, moved to HSE06's gap, without excitons, local fields, phonons or spin–orbit coupling", "program": "dft", "known_error": "In our tests on 54 crystals with direct gaps over 1.2 eV, it missed the refractive index measured below the gap by 3% on average, while Abbe numbers were about a quarter too high, and absorption near the edge was often only half the measured."}, "notes": ["The onsets share the error of HSE06's gap. In our tests on 150 semiconductors to which it gave 1 to 4 eV, HSE06 missed the measured gap by 0.3 eV on average, and was up to about 1 eV too narrow in ionic ones.", "The remaining notes are on the crystal's structure and ground state.", "The gap in r²SCAN is typically 20 to 30% too narrow, by our tests."], "values": {"refractive_index_at_long_wavelengths": 1.82, "electronic_permittivity": 3.3, "refractive_index_at_589_nm": 1.86, "refractive_index_at_589_nm_by_polarisation": {"across c": 1.84, "along c": 1.89}, "birefringence_at_long_wavelengths": 0.035, "birefringence_at_589_nm": 0.043, "abbe_number": 27, "onset_of_direct_absorption_at_1_per_μm_eV": 3.72, "onset_above_band_gap_eV": 0.12, "onset_of_direct_absorption_at_10_per_μm_eV": 4.68, "direct_absorption_at_589_nm_per_μm": 0, "efficiency_of_an_ideal_solar_cell_0.5_μm_thick_by_direct_absorption_percent": 0.5}, "structure": {"origin_choice": 2, "cell": {"a": 4.173, "c": 10.052}, "sites": [["Mg", "8e", 0, 0.25, 0.0874], ["N", "4a", 0, 0.75, 0.125], ["F", "4b", 0, 0.25, 0.375]], "relaxed_in": "r²SCAN", "starting_structure": "a calculated one from the Materials Project"}, "ground_state": {"method": "r²SCAN", "program": "dft", "energy_above_hull_meV_per_atom": 4, "magnetic_order": "none"}, "notes_on_the_results": {"notes": ["Every transition is moved up by 0.69 eV, which makes the least direct gap 3.67 eV, as in HSE06. The band gap in HSE06 is 3.60 eV, and without phonons nothing is absorbed between the two.", "The transition across r²SCAN's least direct gap, at Γ, is allowed: its Kane energy 2|p|²/m is 2.3 eV, as a mean over polarisations (0.00 across c and 6.8 along c).", "Some polarisation reaches 1 per μm at 3.68 eV, and at 4.28 eV all of them do, a spread of 0.61 eV. By axis, it is first reached at 4.28 eV across c and 3.68 eV along c.", "Up to 11 eV, the mean ε₂, smoothed, has peaks of 2.7 at 6.9 eV, 4.5 at 7.8 eV and 3.7 at 9.0 eV."]}, "run_times": {"this_property": ["HSE06 single point with band energies (8 atoms, 147 k-points, bands at 2 k-points): 14 s on 16 vCPUs (AMD EPYC).", "r²SCAN single point with independent-particle optics, 2 runs (8 atoms, 200 k-points): 5 s (1 k-point for the optics, 13 empty bands) and 70 s (22 empty bands) on 4 vCPUs (Intel Xeon).", "Together these used 8.7 vCPU-minutes."]}}